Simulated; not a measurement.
{"formula": "Tl2B2Se7", "space_group": "C2/c", "property": "lattice thermal conductivity", "of": {"temperature_K": 600}, "method": {"name": "the phonons' Boltzmann equation with three-phonon, four-phonon and isotope scattering, and wave-like tunnelling between branches, on forces from r²SCAN+rVV10", "program": "The DFT code, phono3py 4.13 and FourPhonon 1.3, with our own scripts for the force constants", "known_error": "In our test of r²SCAN near 300 K on 7 crystals with such strongly damped phonons, it was typically a factor of 1.4 from the measured value, and mostly too low."}, "notes": ["The conductivity is a mean over directions, for the perfect lattice as it is at 0 K, whether or not that survives to this temperature.", "The force constants were fitted to the forces in 70 randomly displaced supercells, with Born charges found by perturbation theory with r²SCAN.", "The strongest bonds set the cubic forces' share, which says little of a loosely held atom.", "The carriers' medians are weighted by the heat that each mode carries, and that of the free path needn't be the product of the other two. These medians follow whichever modes still carry the heat, so more scattering can raise them.", "The carriers' speed along a direction is only its part that way, and the figures that name no direction are of the mean.", "Branches are counted from the lowest at each wavevector.", "The phonons' mesh has 270 wavevectors, and a listed mode's share of the heat is that of all its equivalent wavevectors together. The modes nearest Γ also stand for the longer waves that the mesh misses, so their shares, and those of the lowest frequencies, depend on the mesh. The four-phonon rates are sampled at random, so the lifetime and share of a mode that is scattered mostly that way can be far off.", "Tunnelling between branches is in the conductivity, and is left out of the shares of the heat and of the medians.", "An element's sites are numbered in the order in which the structure lists them.", "Wavevectors q are in the reciprocal axes of the conventional cell.", "The vibrations are calculated without spin–orbit coupling, which can shift them with such heavy atoms.", "The remaining notes are on the crystal's structure and ground state.", "The gap in r²SCAN+rVV10 is typically 20 to 30% too narrow, by our tests."], "caution": "Some of these results are doubtful; see the notes after them.", "structure": {"cell": {"a": 15.244, "b": 7.081, "c": 11.913, "beta": 119.24}, "sites": [["Tl", "8f", 0.1064, 0.2257, 0.0276], ["B", "8f", 0.1163, 0.2778, 0.3497], ["Se", "4e", 0, 0.4657, 0.25], ["Se", "8f", 0.0839, 0.0143, 0.2685], ["Se", "8f", 0.1283, 0.301, 0.5275], ["Se", "8f", 0.2316, 0.3891, 0.3301]], "relaxed_in": "r²SCAN+rVV10", "starting_structure": "a measured one from the Crystallography Open Database"}, "values": {"conductivity_W_per_m_K": 0.36, "conductivity_by_axis_W_per_m_K": {"a": 0.4, "b": 0.2, "c": 0.3}, "principal_conductivities_W_per_m_K": [0.2, 0.24, 0.64], "isotopically_pure_conductivity_W_per_m_K": 0.36, "conductivity_in_100_nm_grains_W_per_m_K": 0.34, "conductivity_by_axis_within_one_100_nm_grain_W_per_m_K": {"a": 0.38, "b": 0.18, "c": 0.28}, "frequency_below_which_heat_is_carried_in_100_nm_grains_cm-1": {"50%": 21, "90%": 125}, "percent_of_heat_by_the_lowest_three_branches_in_100_nm_grains": 61, "lattice_thermal_diffusivity_mm2_per_s": 0.23, "isochoric_heat_capacity_MJ_per_m3_K": 1.56, "heat_carriers": {"median_free_path_nm": 6.6, "median_speed_km_per_s": 1.3, "median_lifetime_ps": 5.2, "percent_of_heat_capacity_that_carries_half_the_heat": 0.63}, "heat_carriers_along_the_best_direction": {"median_speed_km_per_s": 1.1, "median_lifetime_ps": 3.9, "percent_of_heat_capacity_that_carries_half_the_heat": 0.84}, "heat_carriers_along_the_worst_direction": {"median_speed_km_per_s": 0.9, "median_lifetime_ps": 7.3, "percent_of_heat_capacity_that_carries_half_the_heat": 0.13}, "frequency_below_which_heat_is_carried_cm-1": {"50%": 20, "90%": 107}, "percent_of_heat_by_frequency_cm-1": {"0 to 20": 53, "20 to 40": 18, "40 to 60": 5, "60 to 80": 4, "80 to 100": 6, "100 to 120": 3, "120 to 140": 2, "140 to 160": 1, "160 to 180": 3, "over 180": 4}, "percent_of_heat_by_branch": {"1": 21, "2": 24, "3": 20, "4": 2, "5": 1, "6": 1, "7 to 66": 31}, "modes_that_carry_the_most_heat": [{"branch": 3, "at": "q = (1/3, 0, −1/5)", "equivalent_wavevectors": 2, "frequency_cm-1": 18, "speed_km_per_s": 2.7, "lifetime_ps": 9.2, "percent_of_heat": 4.0}, {"branch": 3, "at": "q = (0, 0, 1/5)", "equivalent_wavevectors": 2, "frequency_cm-1": 18, "speed_km_per_s": 2.6, "lifetime_ps": 11, "percent_of_heat": 3.7}, {"branch": 3, "at": "q = (0, 1/9, 0)", "equivalent_wavevectors": 2, "frequency_cm-1": 11, "speed_km_per_s": 2.1, "lifetime_ps": 22, "percent_of_heat": 3.5}, {"branch": 2, "at": "q = (0, 1/9, 1/5)", "equivalent_wavevectors": 4, "frequency_cm-1": 12, "speed_km_per_s": 1.6, "lifetime_ps": 14, "percent_of_heat": 2.9}, {"branch": 3, "at": "q = (1/3, 1/9, −1/5)", "equivalent_wavevectors": 4, "frequency_cm-1": 20, "speed_km_per_s": 2.1, "lifetime_ps": 7.0, "percent_of_heat": 2.8}, {"branch": 2, "at": "q = (0, 0, 1/5)", "equivalent_wavevectors": 2, "frequency_cm-1": 10, "speed_km_per_s": 1.7, "lifetime_ps": 17, "percent_of_heat": 2.5}, {"branch": 3, "at": "q = (0, 1/9, 1/5)", "equivalent_wavevectors": 4, "frequency_cm-1": 22, "speed_km_per_s": 2.3, "lifetime_ps": 5.7, "percent_of_heat": 2.3}, {"branch": 2, "at": "q = (1/3, 1/9, −1/5)", "equivalent_wavevectors": 4, "frequency_cm-1": 16, "speed_km_per_s": 1.7, "lifetime_ps": 8.3, "percent_of_heat": 2.1}], "heat_capacity_weighted_anharmonic_linewidth_percent_of_frequency": 7.2, "that_linewidth_without_four_phonon_scattering_percent": 4.4, "cubic_forces_at_classical_thermal_displacements_percent_of_harmonic": 25, "four_phonon_percent_of_heat_carrying_phonons_scattering": 23, "tunnelling_percent_of_conductivity": 43}, "ground_state": {"method": "r²SCAN+rVV10", "program": "dft", "energy_above_hull_meV_per_atom": 0, "magnetic_order": "none"}, "notes_on_the_results": {"notes": ["The direction of the lowest principal value lies along b.", "The conductivity would be 18% higher without four-phonon scattering, and unchanged in the relaxation-time approximation.", "Our own correction for the longest sound waves, which phono3py's mesh samples poorly, gives 9% of the conductivity.", "The grains' walls are taken to scatter every phonon. The conductivity in grains includes 0.15 W/(m K) of tunnelling, which was calculated again with the walls' scattering added to the modes' widths. The values by axis within one grain include tunnelling.", "Tunnelling isn't calculated again for the mean values without four-phonon scattering and with one isotope of each element, but is held at 0.15 W/(m K).", "By the fitted force constants, the lowest optical mode at Γ is 31 cm⁻¹, with 59% of its kinetic energy on Tl and 40% on Se (13% on Se1 and 12% on Se3); and the lowest mode of the waves that double the cell, at q = (1/2, 1/2, 1/2), is 15 cm⁻¹, moving the atoms mostly along a, with 53% of its kinetic energy on Se (17% on Se3 and 16% on Se4) and 45% on Tl. Under 40 cm⁻¹ the fit can be off by tens of cm⁻¹, and can hide a weak instability. A mode can be low because its atoms are heavy, so these shares needn't show which atom is held most loosely.", "At 600 K its phonons are strongly damped. Heat then also shifts their frequencies, which is left out, and can change the value by a third or more.", "A separate calculation of its harmonic spectrum, by frozen waves, found no imaginary mode at its own wavevectors."]}, "run_times": {"this_property": ["Drawing of randomly displaced supercells: 2 s on 4 vCPUs (AMD EPYC).", "r²SCAN+rVV10 single point, 74 runs: from 16 s (66 atoms, 4 k-points) to 90 s (110 atoms, 6 k-points) on 16 vCPUs, summing to 51 min.", "r²SCAN DFPT permittivity and Born charges with their ground state (22 atoms, 30 k-points, further k-points of its own for the field's response): 3.7 min on 16 vCPUs (Intel Xeon).", "phono3py and FourPhonon, phonon Boltzmann transport with three-phonon scattering and randomly sampled four-phonon processes, after a fit of force constants to given forces (22 atoms, 270 three-phonon q-points): 6.5 min on 16 vCPUs (AMD EPYC).", "Together these used 16 vCPU-hours."]}}